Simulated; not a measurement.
{"formula": "GdSi", "space_group": "Pnma", "property": "an error bar on a formation energy", "method": {"name": "BEEF-vdW's ensemble, starting from the crystal as relaxed in r²SCAN", "program": "VASP 6.6.1", "settings": {"compare": "elements"}, "run_in": "BEEF-vdW", "as_run": ["Energies in BEEF-vdW, by VASP. Each spread is one standard deviation over its ensemble of functionals, with the structures and densities held.", "The crystal was relaxed again in BEEF-vdW, from its ground state's magnetic order, and its volume grew by 0.8%."], "by_quantity": ["formation energy: BEEF-vdW, with its ensemble's spread"], "in_general": "The crystal, its elements and competing phases are relaxed in BEEF-vdW, a trained functional with an ensemble of variants (Wellendorff et al., 2012). Of our 124 nonmagnetic compounds, 65% had a measured enthalpy within one spread. BEEF-vdW's formation enthalpies were 0.18 eV per atom too shallow for insulators, 0.12 for carbides, nitrides and borides, and about right for intermetallics. The spread misses errors that all variants share, as in NiO. VASP gives the energies, their parts, forces and stresses, and ASE makes the ensemble's members from the parts. Our own scripts step the structures to their minima, take differences between phases, and work out the members' spread and shares."}, "notes": ["Energies in BEEF-vdW, by VASP. Each spread is one standard deviation over its ensemble of functionals, with the structures and densities held.", "It wasn't set against any competing phase.", "All the ensemble's functionals are GGAs, so its spread leaves out what a U or exact exchange would do to d or f electrons with moments. Our 124 test compounds had no moments."], "values": {"formation_energy_in_BEEF-vdW_in_eV_per_atom": -0.771, "spread_of_the_formation_energy_over_BEEF-vdW's_ensemble_in_eV_per_atom": 0.129}, "structure": {"cell": {"a": 7.962, "b": 3.872, "c": 5.786}, "sites": [["Gd", "4c", 0.1776, 0.25, 0.113], ["Si", "4c", 0.0362, 0.25, 0.6216]], "relaxed_in": "r²SCAN", "starting_structure": "a measured one from the Crystallography Open Database"}, "notes_on_the_results": {"notes": ["The crystal was relaxed again in BEEF-vdW, from its ground state's magnetic order, and its volume grew by 0.8%.", "Formation energy: −0.771 eV per atom, with a spread of 0.129, from hcp Gd (space group P6_3/mmc, antiferromagnetic in BEEF-vdW, unlike the real metal) and Si (space group Fd-3m)."], "on_the_method": {"uncertainty_of_the_calculation": {"formation energy": "0.13 eV per atom"}}}, "run_times": {"this_calculation": ["VASP, BEEF-vdW single point, 2 runs (16 atoms, spin-polarised): 82 s (16 k-points, light settings) and 9.9 min (120 k-points) on 32 vCPUs.", "The learned potential PET-OMat, finite-difference Hessian to precondition DFT's relaxation (16 atoms): 8 s on 4 vCPUs (Intel Xeon).", "VASP, BEEF-vdW relaxation (16 atoms, 60 k-points, spin-polarised, 4 steps): 13 min on 32 vCPUs (Intel Xeon).", "VASP, BEEF-vdW single point with its error ensemble (16 atoms, 120 k-points, spin-polarised): 13 min on 32 vCPUs (AMD EPYC).", "VASP, BEEF-vdW single point with its error ensemble, 2 runs (2 atoms): 25 s (8×8×8 k-mesh) and 2.9 min (2,025 k-points, spin-polarised) on 16 vCPUs (AMD EPYC).", "Together these used 20 vCPU-hours."]}}